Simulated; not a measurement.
{"formula": "CsK4CuSb2", "space_group": "R-3m", "property": "refractive index and optical absorption", "method": {"name": "r²SCAN+rVV10 by independent particles, moved to HSE06's gap, without excitons, local fields, phonons or spin–orbit coupling", "program": "dft", "known_error": "In our tests on 54 crystals with direct gaps over 1.2 eV, it missed the refractive index measured below the gap by 3% on average, while Abbe numbers were about a quarter too high, and absorption near the edge was often only half the measured."}, "notes": ["If p, d or f levels of Sb form a band edge, spin–orbit coupling mixes them, which can brighten a weak or forbidden transition, though not one that parity forbids, and can shrink the spread between polarisations.", "The onsets share the error of HSE06's gap. In our tests on 80 compounds of Cu or Ag, HSE06 missed the measured gap by 0.35 eV on average, and was usually too narrow.", "Coordinates of k are in the reciprocal axes of the conventional cell.", "The remaining notes are on the crystal's structure and ground state.", "The gap in r²SCAN+rVV10 is typically 20 to 30% too narrow, by our tests.", "With spin–orbit coupling a gap in r²SCAN+rVV10 is usually too narrow, so it needn't be nearer the real one than the gap without."], "caution": "Some of these results are doubtful; see the notes after them.", "structure": {"cell": {"a": 5.956, "c": 28.377}, "sites": [["Cs", "3a", 0, 0, 0], ["K", "6c", 0, 0, 0.1374], ["K", "6c", 0, 0, 0.2821], ["Cu", "3b", 0, 0, 0.5], ["Sb", "6c", 0, 0, 0.4131]], "relaxed_in": "r²SCAN+rVV10", "starting_structure": "a calculated one from the Open Quantum Materials Database"}, "values": {"refractive_index_at_long_wavelengths": 2.52, "electronic_permittivity": 6.35, "refractive_index_at_589_nm": 3.23, "refractive_index_at_589_nm_by_polarisation": {"across c": 2.89, "along c": 3.8}, "birefringence_at_long_wavelengths": 0.417, "birefringence_at_589_nm": 0.91, "abbe_number": null, "onset_of_direct_absorption_at_1_per_μm_eV": 2.11, "onset_above_band_gap_eV": 0.54, "onset_of_direct_absorption_at_10_per_μm_eV": 2.38, "direct_absorption_at_589_nm_per_μm": 0.92, "efficiency_of_an_ideal_solar_cell_0.5_μm_thick_by_direct_absorption_percent": 14.7}, "ground_state": {"method": "r²SCAN+rVV10", "program": "dft", "energy_above_hull_meV_per_atom": 10, "magnetic_order": "none"}, "notes_on_the_results": {"notes": ["Every transition is moved up by 0.26 eV, which makes the least direct gap 1.96 eV, as in HSE06. The band gap in HSE06 is 1.57 eV, and without phonons nothing is absorbed between the two.", "The transition across r²SCAN+rVV10's least direct gap, at the zone-boundary point k = (0.5, 0, 0.5), is weak: its Kane energy 2|p|²/m is 0.06 eV, as a mean over polarisations (0.09 across c and 0.00 along c). The first transition at that point whose mean Kane energy is 1 eV or more lies 0.41 eV higher.", "Some polarisation reaches 1 per μm at 2.07 eV, and at 2.23 eV all of them do, a spread of 0.16 eV. By axis, it is first reached at 2.07 eV across c and 2.23 eV along c.", "Up to 9 eV, the mean ε₂, smoothed by 0.1 eV, has a peak of 11 at 3.1 eV.", "Light of 589 nm lies above the direct gap, so the index there is the real part of a complex one, which we haven't tested and which can change fast with the wavelength. The mean index rises by 0.7418 from 656 to 486 nm, for an Abbe number of 3.0, which doesn't count, since the crystal absorbs at or near those wavelengths.", "Sunlight (AM1.5G) offers 26.4 mA/cm² above the band gap of 1.57 eV, of which a film 500 nm thick on a mirror, with no reflection at its front, absorbs 12.7 by direct transitions. With only the radiative loss of a perfect absorber with that gap, a film's efficiency would be 14.7%. With so indirect a gap a real film also absorbs with a phonon's help, as silicon does, and could be far more efficient.", "Spin–orbit coupling, which is left out, narrows the least direct gap by 0.14 eV, and may move the onsets by as much."]}, "run_times": {"this_property": ["HSE06 single point with band energies (8 atoms, 64 k-points, bands at 3 k-points): 24 s on 16 vCPUs (Intel Xeon).", "r²SCAN+rVV10 single point with independent-particle optics (8 atoms, 64 k-points, 97 bands, k·p interpolation between the k-points): 29 s on 4 vCPUs (Intel Xeon).", "r²SCAN+rVV10 single point with independent-particle optics (8 atoms, 64 k-points, 1 k-point for the optics, 18 empty bands): 21 s on 4 vCPUs (Intel Xeon).", "Together these used 9.7 vCPU-minutes."]}}